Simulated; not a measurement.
{"formula": "RbPb2LaBr8", "space_group": "P2/m", "property": "refractive index and optical absorption", "method": {"name": "r²SCAN with spin–orbit coupling, by independent particles, with the shift that would give HSE06's gap without the coupling, and without excitons, local fields or phonons", "program": "dft", "known_error": "In our tests it missed 15 measured gaps of compounds of Tl, Pb or Bi by 0.4 eV on average, mostly too low, and eight refractive indices were 4% too high."}, "notes": ["Each transition is smeared by 0.1 eV, which limits how well an onset is placed.", "r²SCAN misplaces the f levels of La, so the transitions from or to them are unreliable.", "If this is a halide perovskite, its gap with the coupling is far too narrow: in our tests by 0.5 eV with germanium, and in static cubic cells by 1.1 to 2.1 with tin and 1.5 with lead.", "The remaining notes are on the crystal's structure and ground state.", "Without spin–orbit coupling, the gap in r²SCAN+rVV10 of a halide of Tl or Pb is typically about 10% too narrow.", "With spin–orbit coupling a gap in r²SCAN+rVV10 is usually too narrow, so it needn't be nearer the real one than the gap without."], "values": {"refractive_index_at_long_wavelengths": 1.98, "electronic_permittivity": 3.94, "refractive_index_at_589_nm": 2.08, "refractive_index_at_589_nm_by_polarisation": {"at 35° from c": 2.03, "at 36° from a": 2.1, "along b": 2.11}, "birefringence_at_long_wavelengths": 0.074, "birefringence_at_589_nm": 0.086, "abbe_number": 13, "onset_of_direct_absorption_at_1_per_μm_eV": 3.55, "onset_above_band_gap_eV": 0.3, "onset_of_direct_absorption_at_10_per_μm_eV": 3.78, "direct_absorption_at_589_nm_per_μm": 0, "efficiency_of_an_ideal_solar_cell_0.5_μm_thick_by_direct_absorption_percent": 1.1}, "structure": {"cell": {"a": 6.908, "b": 9.278, "c": 7.14, "beta": 90.64}, "sites": [["Rb", "1a", 0, 0, 0], ["Pb", "2l", 0.5, 0.2459, 0.5], ["La", "1b", 0, 0.5, 0], ["Br", "2m", 0.2571, 0, 0.6139], ["Br", "2n", 0.2387, 0.5, 0.6548], ["Br", "4o", 0.2619, 0.2773, 0.1456]], "relaxed_in": "r²SCAN+rVV10", "starting_structure": "a calculated one from the Alexandria database"}, "ground_state": {"method": "r²SCAN+rVV10", "program": "dft", "energy_above_hull_meV_per_atom": 95, "magnetic_order": "none"}, "notes_on_the_results": {"notes": ["Every transition is moved up by 0.44 eV, which without the coupling would make the least direct gap 3.82 eV, as in HSE06. The coupling narrows r²SCAN's least direct gap by 0.57 eV, to 2.80 eV, which the shift makes 3.25 eV. It narrows r²SCAN's band gap by 0.57 eV, and the same change turns the 3.82 eV in HSE06 into 3.25 eV.", "Some polarisation reaches 1 per μm at 3.51 eV, and at 3.61 eV all of them do, a spread of 0.09 eV. The first polarisation lies at 25° from c and the last along b, 90° apart.", "Up to 10 eV, the mean ε₂, smoothed by 0.1 eV, has peaks of 3.7 at 4.1 eV and 5.0 at 6.2 eV.", "Without the coupling, by the same functional and shift, absorption would reach 1 per μm at 4.16 eV, which is 0.34 eV above its band gap of 3.82 eV; the spread between polarisations would be 0.23 eV; the index at 589 nm would be 2.03; the Abbe number would be 17.4; a film's efficiency would be 0.0%."]}, "run_times": {"this_property": ["r²SCAN single point, 2 runs (12 atoms): 16 s (24 k-points) and 36 s (96 k-points) on 4 vCPUs (Intel Xeon).", "r²SCAN single point with band energies, 2 runs (12 atoms, 24 k-points): 9 s (bands at 35 k-points) and 13 s (bands at 64 k-points) on 16 vCPUs (Intel Xeon).", "HSE06 single point with band energies (12 atoms, 12 k-points, bands at 7 k-points): 18 s on 16 vCPUs (Intel Xeon).", "r²SCAN+SOC single point with band energies (12 atoms, 24 k-points, with a search for the band edges over many further k-points): 22 s on 16 vCPUs (Intel Xeon).", "r²SCAN+SOC single point with independent-particle optics (12 atoms, 64 k-points, 512-point k-mesh for the optics, 282 bands): 11 min on 16 vCPUs (Intel Xeon).", "r²SCAN single point with independent-particle optics (12 atoms, 64 k-points, 512-point k-mesh for the optics, 141 bands): 64 s on 16 vCPUs (Intel Xeon).", "r²SCAN single point with independent-particle optics (12 atoms, 36 k-points, 18-point k-mesh for the optics, 141 bands, k·p interpolation between the k-points): 2.1 min on 4 vCPUs (Intel Xeon).", "Together these used 3.8 vCPU-hours."]}}